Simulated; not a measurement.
{"formula": "NiS2", "space_group": "Pa-3", "property": "relaxed structure and ground state", "method": {"name": "revPBE+D3", "program": "dft", "in_general": "The crystal is relaxed with density functional theory in a plane-wave PAW code, using revPBE+D3, with spin. That is revPBE, a GGA functional, with the D3(BJ) correction for dispersion forces. DFT starts from a learned potential's guess (PET-MAD or PET-OMat) where that lies near the starting structure, and from the starting structure too where the guess goes far. A few collinear magnetic orders are tried wherever a moment survives, and the relaxation keeps the starting symmetry unless such an order lowers it. All this is at 0 K, for perfectly ordered crystals, without zero-point energy, spin–orbit coupling or a Hubbard U.", "caveats": ["The ground state's runs didn't search the filling of the open d or f shell, so a state of lower energy, perhaps with a gap, may have been missed."]}, "caution": "Some of these results are doubtful; see the notes after them.", "values": {"volume_Å3_per_atom": 14.08, "density_g_per_cm3": 4.83, "formation_energy_eV_per_atom": -0.42, "band_gap_eV": 0.0, "magnetic_order": "antiferromagnetic", "net_spin_moment_μB_per_formula_unit": 0.0, "largest_atomic_spin_moment_μB": 0.56}, "structure": {"cell": {"a": 5.528}, "sites": [["Ni", "4a", 0, 0, 0], ["S", "8c", 0.3914, 0.3914, 0.3914]], "relaxed_in": "revPBE+D3", "starting_structure": "a measured one from the Crystallography Open Database", "before_relaxation": {"space_group": "Pa-3", "cell": {"a": 5.686}, "sites": [["Ni", "4a", 0, 0, 0], ["S", "8c", 0.3948, 0.3948, 0.3948]]}}, "measured": ["Measured at 295 K: a = 5.686 Å (Zeitschrift für Kristallographie 186, 213, 1989; COD 9008392). The relaxed volume is 8.1% smaller. In the measured cell, the relaxed fractional coordinates put every atom within 0.04 Å of its measured place."], "notes_on_the_results": {"notes": ["Relaxed NiS₂: space group Pa-3, 12 atoms in the primitive cell, 14.08 Å³ per atom, 4.83 g/cm³", "Neighbours: Ni has 6 S at 2.32 Å [NiS₆ octahedron, angles 86 to 94°]. S has 1 S at 2.08 Å and 3 Ni at 2.32 Å. The shortest Ni–Ni distance is 3.91 Å.", "Formation energy: −0.420 eV per atom, from ferromagnetic fcc Ni (space group Fm-3m) and orthorhombic S₈ (space group Fddd).", "D3's coefficients for Ni aren't steady in this crystal. As its lengths go from 85% to 102%, their change moves D3's energy by 31 meV per atom, by the program s-dftd3. In our tests of HSE06+D3, crystals in which it moved by over 8 meV per atom typically came out 2% larger in volume than in r²SCAN+rVV10, and others 3% smaller. So this cell and its energy may be false.", "Magnetism: antiferromagnetic, with no net moment. Spins are opposed in 2/3 of the Ni–Ni pairs at 3.91 Å and in none at 5.53 Å. The spins form alternating (100) layers, 2.8 Å apart. The moments within atomic spheres, whose radii are about 0.4 of each atom's shortest bond and so grow with it, are Ni ±0.56 μB. A first search missed these moments, which only some starts reach. DFT often gives such a metal moments that the real one lacks, so these may not be real.", "This is the lowest state found from ten collinear starts. On the structure relaxed from parallel spins, rougher runs with fewer k-points give the states these energies in meV per Ni, by the share of Ni–Ni pairs that are opposed: this order (2/3 at 3.90 Å and none at 5.51 Å), −9.6; half at 3.90 Å and none at 5.51 Å (0.4 μB on Ni), −5.0; 2/3 at 3.90 Å and 1/3 at 5.51 Å (0.4 μB on Ni), −0.9; no moments, 0. With each relaxed and with the full k-points, this state lies 12.1 meV per Ni below the state without moments.", "This order strains the crystal by up to 0.8%, which is averaged out in the structure above. Before that averaging, Ni has 6 S (4 at 2.31 and 2 at 2.34 Å).", "Band gap (revPBE+D3): none, so it is a metal. The density of states at the Fermi level, averaged over about 0.1 eV, is 0.49 per eV per atom."], "on_the_method": {"caveats": ["D3's coefficients for Ni aren't steady in this crystal. As its lengths go from 85% to 102%, their change moves D3's energy by 31 meV per atom, by the program s-dftd3. In our tests of HSE06+D3, crystals in which it moved by over 8 meV per atom typically came out 2% larger in volume than in r²SCAN+rVV10, and others 3% smaller. So this cell and its energy may be false.", "D3's coefficients change steeply with this crystal's size, which may have given it a false cell, energy, modulus or magnetic order."]}}, "run_times": {"this_calculation": ["revPBE+D3 single point, 10 runs (12 atoms): from 7 s (250 k-points, spin-polarised, light settings) to 72 s (54 k-points, spin-polarised) on 4 vCPUs (Intel Xeon), summing to 5.2 min.", "revPBE+D3 single point, 5 runs (spin-polarised): from 19 s (24 atoms, 5×5×5 k-mesh, light settings) to 2.5 min (24 atoms, 128 k-points, light settings) on 16 vCPUs (Intel Xeon), summing to 5.8 min.", "revPBE+D3 relaxation, 2 runs (12 atoms, 250 k-points): 18 s (4 steps) and 43 s (5 steps) on 4 vCPUs (Intel Xeon).", "revPBE+D3 relaxation (12 atoms, 250 k-points, spin-polarised, 6 steps): 54 s on 16 vCPUs (Intel Xeon).", "revPBE+D3 single point with band energies (12 atoms, 588 k-points, bands at 358 k-points, spin-polarised): 30 s on 16 vCPUs (AMD EPYC).", "s-dftd3, D3 dispersion energies at several volumes (12 atoms): 2 s on 4 vCPUs (AMD EPYC).", "Together these used 2.3 vCPU-hours."]}}